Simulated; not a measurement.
{"molecule": "TiCpCl2", "what": "How dichloro(cyclopentadienyl)titanium ionises, takes up an electron and breaks into ions, in the gas", "formula": "C5H5Cl2Ti", "ligands": {"Cp": "cyclopentadienyl"}, "about": "Each species is calculated as one molecule in vacuum, in its lowest form found. Molecules are chosen to fill series, and some have never been made.", "series": ["The ions of MCpCl2, in the gas", "The ions of TiCl2X, in the gas", "The ions of TiCpX2, in the gas", "The ions of TiCpₙCl2, in the gas", "The ions of TiCp₃₋ₙClₙ, in the gas", "The ions of TiCpClₙ, in the gas", "Ions by the loss of Cp from MCpCl2, in the gas", "Ions by the loss of X from TiCl2X, in the gas", "Ions by the loss of Cp from TiCpX2, in the gas", "Ions by the loss of Cp from TiCpClₙ, in the gas", "Ions by the loss of Cl from MCpCl2, in the gas", "Ions by the loss of Cl from TiCl2X, in the gas", "Ions by the loss of X from TiCpX2, in the gas", "Ions by the loss of Cl from TiCpₙCl2, in the gas", "Ions by the loss of Cl from TiCp₃₋ₙClₙ, in the gas", "Ions by the loss of Cl from TiCpClₙ, in the gas"], "method": {"program": "PySCF 2.15.1, with density fitting. Our own code converges most of its orbitals, by direct minimisation, moves the atoms, and does some of its sums in a faster order.", "structures": "Relaxed in ωB97X-D3(BJ) and def2-TZVP (def2-SVP on C and H past 12 atoms), with core potentials beyond Kr, and with diffuse s and p functions for an anion. Differences of its forces gave the harmonic vibrations. Hirshfeld's charges and spins rest on spherical, spin-restricted Hartree–Fock atoms in their ground configurations, with fractional fillings.", "search": "A neutral's shapes, conformers and spins were searched with the learned potential OrbMol-v2, and then with DFT. Each ion was relaxed in its likely spins, first in def2-SVP, from the neutral's structure, from forms that the potential proposed and, with up to 8 atoms, from stretched and bent ones. It's the lowest form that any start reached, even if its bonds changed. Other isomers weren't searched for, and may lie lower.", "energies": "Differences of single points on those structures, with all electrons and scalar relativity (X2C), in x2c-TZVPPall with diffuse s, p and d functions (on H, x2c-TZVPall with a diffuse s). Each electronic state is the lowest found in ωB97X-D3(BJ), and the other methods start from it. Open shells are unrestricted, and so is a singlet where that was found to lower it. The main method is ωB97M-V, whose VV10 term is added after convergence, and B2GP-PLYP is a double hybrid. Each species has the spin that is lowest in ωB97M-V, unless all three other functionals put another lower. PBE0, and r²SCAN more so, tend to spread a hole or an extra electron too widely, which makes such ions too stable. An anion counts only if it holds its electron, in ωB97M-V and at its own structure, since the energy of one that doesn't depends on the basis.", "CCSD(T)": "On BHandHLYP's determinant of the same state, in x2c-QZVPPall with diffuse s to f functions (on H, x2c-TZVPPall with diffuse s and p). The empty orbitals are cut to the natural ones with fillings over about 10⁻⁴, and MP2 adds the rest. The valence is correlated, with the outer core of groups 1 to 12 and the filled d shell of groups 13 and 14. It isn't extrapolated to a complete basis.", "shared_terms": "Every method's value includes the same spin–orbit shift, from two-component X2C with Boettger's screening, in a split-valence basis, with 30% exact and 70% non-collinear Slater exchange, whose spin part is scaled where a transition metal's spin would otherwise change. In tests that scaling itself lowered a state by up to 0.14 eV (2% of an ionisation energy), and which states had it isn't recorded. The shift can also miss much of a degenerate level's lowering, which matters most in small radicals of heavy metals. Adiabatic values and thresholds are for 0 K, with the same unscaled zero-point energies. Vertical ones have none. An affinity is positive where the anion lies below the neutral.", "neutrals_whose_search_was_refined_in_PBE0-D3(BJ)_in_dft": ["TiCpCl2", "TiCl2", "Cp"]}, "checks_against_measurements": ["On 24 measured vertical ionisation energies of transition metals' compounds (d⁰ and d¹⁰ halides and oxides, metallocenes and two carbonyls), ωB97M-V is off by a mean of 0.22 eV (2.3%), which passes the limit of 5% that was set beforehand, as do its trends. It had no case like this one, so this counts as unchecked.", "On 23 measured adiabatic ionisation energies of transition metals' compounds (small oxides, carbonyls, Cp compounds and three monofluorides), ωB97M-V is off by a mean of 0.22 eV (2.9%), which passes the limit of 5% that was set beforehand, as do its trends. It had no case like this one, so this counts as unchecked.", "On 36 measured adiabatic electron affinities of transition metals' compounds (mostly oxides and carbonyls, with only two halides), ωB97M-V is off by a mean of 0.20 eV (9.8%), which passes the limit of 12% that was set beforehand, as do its trends. It had no case like this one, so this counts as unchecked.", "On 14 measured vertical detachment energies (two thirds of them of metal halides' closed-shell anions), ωB97M-V is off by a mean of 0.13 eV (2.7%), but that is too few to judge. It gave no value for 1 more. Its mean signed error is -2.0%, and its largest is 0.22 eV. Its differences between related molecules are 17% off, and 5 of the 5 that are clearly not zero have the right sign. The other methods' mean errors are PBE0-D3(BJ) 11.1% on 14, r²SCAN-D4 15.0% on 14, B2GP-PLYP-D3(BJ) 5.4% on 14, CCSD(T) 1.2% on 14.", "On 16 measured thresholds of dissociative ionisation (of halomethanes, three hydrides and three carbonyls), ωB97M-V is off by a mean of 0.25 eV (2.1%), which passes the limit of 3% that was set beforehand, as do its trends. It had no case like this one, so this counts as unchecked.", "Vertical affinities and the other thresholds have no check of their own."], "check_of_the_search": "120 of these molecules, of up to 25 atoms, were drawn at random and calculated again from other starts, with twice the search. Of 63 main-group ones, 59 kept their ionisation energies and adiabatic affinity within 0.05 eV (about 0.5% of an ionisation energy), and in 1 a value changed by over 0.2 eV or only one search found the ion. Of 57 with a transition metal, 54 kept their ionisation energies and adiabatic affinity within 0.05 eV (about 0.5% of an ionisation energy), and in none a value changed by over 0.2 eV or only one search found the ion.", "check_in_a_second_code": "Psi4 1.11 repeated ωB97M-V's single points for 56 small molecules drawn at random, from its own first guess and with no search for the electronic state. Of 99 adiabatic ionisation energies and affinities, 88 agree within 0.02 eV (about 0.2% of an ionisation energy, or 1% of an affinity), and 9 differ by over 0.1 eV. In 8 of those Psi4's total energies are the higher, as they would be if it stopped in a higher state. The median difference is 0.3 meV. ", "doubts": ["Some of these results are doubtful; see the notes after them."], "ionisation": {"vertical_ionisation_energy": {"eV": {"ωB97M-V": 8.01, "PBE0-D3(BJ)": 7.85, "r²SCAN-D4": 7.6, "B2GP-PLYP-D3(BJ)": 7.56, "CCSD(T)": 7.73}, "agreement": "They agree on its sign, and span 0.45 eV (6% of ωB97M-V's).", "of_which_eV": {"spin–orbit": 0.0}}, "adiabatic_ionisation_energy": {"eV": {"ωB97M-V": 7.9, "PBE0-D3(BJ)": 7.73, "r²SCAN-D4": 7.53, "B2GP-PLYP-D3(BJ)": 7.49, "CCSD(T)": 7.63}, "agreement": "They agree on its sign, and span 0.41 eV (5% of ωB97M-V's).", "of_which_eV": {"zero-point": 0.01, "spin–orbit": 0.0}}, "the_ion's_relaxation_from_the_neutral's_structure_in_ωB97M-V_eV": -0.13, "the_orbital_that_is_emptied_in_ωB97M-V": {"percent_on": {"Ti 3d": 84, "Ti 4s": 6, "beyond the free atoms' filled and partly filled shells": 5}, "rms_radius_Å": 1.2, "without_that_electron_it_is_a": "singlet"}}, "attachment": {"vertical_electron_affinity": {"eV": {"ωB97M-V": 1.16, "PBE0-D3(BJ)": 1.13, "r²SCAN-D4": 1.05, "B2GP-PLYP-D3(BJ)": 0.98, "CCSD(T)": 1.03}, "agreement": "They agree on its sign, and span 0.18 eV (16% of ωB97M-V's).", "of_which_eV": {"spin–orbit": 0.0}}, "adiabatic_electron_affinity": {"eV": {"ωB97M-V": 1.56, "PBE0-D3(BJ)": 1.44, "r²SCAN-D4": 1.36, "B2GP-PLYP-D3(BJ)": 1.33, "CCSD(T)": 1.33}, "agreement": "They agree on its sign, and span 0.23 eV (15% of ωB97M-V's).", "of_which_eV": {"zero-point": 0.06, "spin–orbit": 0.0}}, "anion's_vertical_detachment_energy": {"eV": {"ωB97M-V": 1.82, "PBE0-D3(BJ)": 1.73, "r²SCAN-D4": 1.63, "B2GP-PLYP-D3(BJ)": 1.61, "CCSD(T)": 1.65}, "agreement": "They agree on its sign, and span 0.21 eV (12% of ωB97M-V's).", "of_which_eV": {"spin–orbit": 0.0}}, "the_ion's_relaxation_from_the_neutral's_structure_in_ωB97M-V_eV": -0.33, "the_extra_electron's_orbital_in_the_relaxed_anion_in_ωB97M-V": {"percent_on": {"Ti 3d": 82, "Cl 3p": 8, "C 2p": 6, "beyond the free atoms' filled and partly filled shells": 5}, "rms_radius_Å": 1.3, "without_that_electron_it_is_a": "doublet"}}, "breaking": {"a_threshold_is": "The least energy that an electron has to bring, for two parts at rest in their lowest forms. An ion can appear later than that, since no barrier or rate of breaking is calculated, and attachment happens only at the molecule's resonances, which aren't calculated either. A negative threshold means that the step gives out energy. To break a bond into neutrals or an ion pair, an electron usually has to excite the molecule first, which can take several eV more than the energy given. Only the breaks that are listed were calculated, and another, such as one within a ligand or the loss of H2 or HX, may need less.", "breaks": [{"parts": [{"species": "TiCl2", "name": "titanium dichloride", "spins": {"TiCl2": "triplet"}, "notes": ["Its ions weren't calculated here."]}, {"species": "Cp", "name": "cyclopentadienyl radical", "spins": {"Cp": "doublet", "Cp⁺": "triplet", "Cp⁻": "singlet"}, "in_ωB97M-V_eV": {"adiabatic ionisation energy": 8.32, "adiabatic electron affinity": 1.78}}], "thresholds": [{"bond dissociation energy at 0 K": "TiCpCl2 → TiCl2 + Cp", "eV": {"ωB97M-V": 3.95, "PBE0-D3(BJ)": 4.0, "r²SCAN-D4": 4.05, "B2GP-PLYP-D3(BJ)": 4.14, "CCSD(T)": 4.29}, "agreement": "They agree on its sign, and span 0.34 eV (9% of ωB97M-V's).", "of_which_eV": {"zero-point": -0.21, "spin–orbit": 0.0}}, {"dissociative ionisation": "e⁻ + TiCpCl2 → TiCl2 + Cp⁺ + 2 e⁻", "eV": {"ωB97M-V": 12.26, "PBE0-D3(BJ)": 12.25, "r²SCAN-D4": 12.24, "B2GP-PLYP-D3(BJ)": 12.33, "CCSD(T)": 12.68}, "agreement": "They agree on its sign, and span 0.44 eV (4% of ωB97M-V's).", "of_which_eV": {"zero-point": -0.13, "spin–orbit": 0.0}, "dissociation_energy_of_TiCpCl2⁺_into_these_in_ωB97M-V_eV": 4.37}, {"dissociative attachment": "e⁻ + TiCpCl2 → TiCl2 + Cp⁻", "eV": {"ωB97M-V": 2.16, "PBE0-D3(BJ)": 2.27, "r²SCAN-D4": 2.36, "B2GP-PLYP-D3(BJ)": 2.31, "CCSD(T)": 2.48}, "agreement": "They agree on its sign, and span 0.32 eV (15% of ωB97M-V's).", "of_which_eV": {"zero-point": -0.21, "spin–orbit": 0.0}, "dissociation_energy_of_TiCpCl2⁻_into_these_in_ωB97M-V_eV": 3.72}]}, {"parts": [{"species": "TiCpCl", "name": "chloro(cyclopentadienyl)titanium", "spins": {"TiCpCl": "triplet", "TiCpCl⁺": "doublet", "TiCpCl⁻": "quartet"}, "in_ωB97M-V_eV": {"adiabatic ionisation energy": 6.8, "adiabatic electron affinity": 0.47}}, {"species": "Cl", "name": "chlorine atom", "spins": {"Cl": "doublet", "Cl⁺": "triplet", "Cl⁻": "singlet"}, "in_ωB97M-V_eV": {"adiabatic ionisation energy": 12.99, "adiabatic electron affinity": 3.59}}], "thresholds": [{"bond dissociation energy at 0 K": "TiCpCl2 → TiCpCl + Cl", "eV": {"ωB97M-V": 4.37, "PBE0-D3(BJ)": 4.41, "r²SCAN-D4": 4.59, "B2GP-PLYP-D3(BJ)": 4.49, "CCSD(T)": 4.56}, "agreement": "They agree on its sign, and span 0.22 eV (5% of ωB97M-V's).", "of_which_eV": {"zero-point": -0.08, "spin–orbit": -0.04}}, {"dissociative ionisation": "e⁻ + TiCpCl2 → TiCpCl⁺ + Cl + 2 e⁻", "eV": {"ωB97M-V": 11.17, "PBE0-D3(BJ)": 11.15, "r²SCAN-D4": 11.32, "B2GP-PLYP-D3(BJ)": 11.21, "CCSD(T)": 11.33}, "agreement": "They agree on its sign, and span 0.18 eV (2% of ωB97M-V's).", "of_which_eV": {"zero-point": -0.06, "spin–orbit": -0.04}, "dissociation_energy_of_TiCpCl2⁺_into_these_in_ωB97M-V_eV": 3.27}, {"dissociative ionisation": "e⁻ + TiCpCl2 → TiCpCl + Cl⁺ + 2 e⁻", "eV": {"ωB97M-V": 17.35, "PBE0-D3(BJ)": 17.38, "r²SCAN-D4": 17.62, "B2GP-PLYP-D3(BJ)": 17.38, "CCSD(T)": 17.46}, "agreement": "They agree on its sign, and span 0.27 eV (2% of ωB97M-V's).", "of_which_eV": {"zero-point": -0.08, "spin–orbit": -0.01}, "dissociation_energy_of_TiCpCl2⁺_into_these_in_ωB97M-V_eV": 9.46}, {"dissociative attachment": "e⁻ + TiCpCl2 → TiCpCl⁻ + Cl", "eV": {"ωB97M-V": 3.89, "PBE0-D3(BJ)": 3.78, "r²SCAN-D4": 3.86, "B2GP-PLYP-D3(BJ)": 3.97, "CCSD(T)": 4.01}, "agreement": "They agree on its sign, and span 0.23 eV (6% of ωB97M-V's).", "of_which_eV": {"zero-point": -0.12, "spin–orbit": -0.04}, "dissociation_energy_of_TiCpCl2⁻_into_these_in_ωB97M-V_eV": 5.45}, {"dissociative attachment": "e⁻ + TiCpCl2 → TiCpCl + Cl⁻", "eV": {"ωB97M-V": 0.78, "PBE0-D3(BJ)": 0.89, "r²SCAN-D4": 1.02, "B2GP-PLYP-D3(BJ)": 0.98, "CCSD(T)": 1.03}, "agreement": "They agree on its sign, and span 0.25 eV (32% of ωB97M-V's).", "of_which_eV": {"zero-point": -0.08, "spin–orbit": 0.0}, "dissociation_energy_of_TiCpCl2⁻_into_these_in_ωB97M-V_eV": 2.34}, {"ion pair": "e⁻ + TiCpCl2 → TiCpCl⁺ + Cl⁻ + e⁻", "eV": {"ωB97M-V": 7.58, "PBE0-D3(BJ)": 7.63, "r²SCAN-D4": 7.75, "B2GP-PLYP-D3(BJ)": 7.71, "CCSD(T)": 7.81}, "agreement": "They agree on its sign, and span 0.23 eV (3% of ωB97M-V's).", "of_which_eV": {"zero-point": -0.06, "spin–orbit": 0.0}}]}], "notes": ["Some or all of the channels that give an ion of TiCl2 are missing here, and they may need much less than those given."]}, "structures": [{"species": "TiCpCl2", "spin": "doublet", "⟨S²⟩_in_ωB97M-V": 0.75, "in_ωB97X-D3(BJ)": {"parts": [{"part": "Ti", "count": 1, "Hirshfeld_charge_e": 0.36, "Hirshfeld_spin": 0.94}, {"part": "Cp", "count": 1, "distances_Å": {"Ti–C": [2.312, 2.315, 2.32, 2.339, 2.341]}, "Hirshfeld_charge_e": 0.09, "Hirshfeld_spin": 0.05}, {"part": "Cl", "count": 2, "distances_Å": {"Ti–Cl": 2.232}, "Hirshfeld_charge_e": -0.23, "Hirshfeld_spin": 0.0}], "angles_degrees": {"Cl–Ti–Cl": [115], "Cl–Ti–Cp": [121, 123]}, "zero_point_energy_eV": 2.399, "atoms_Å": "Ti 0.000 0.000 0.000; C 0.448 2.054 0.969; C 0.391 2.265 -0.434; C 1.440 1.528 -1.034; C 2.155 0.859 -0.007; C 1.549 1.195 1.232; H -0.231 2.473 1.711; H -0.365 2.844 -0.965; H 1.629 1.447 -2.105; H 3.009 0.195 -0.145; H 1.842 0.813 2.210; Cl -0.092 -1.613 1.540; Cl -1.346 -0.279 -1.761"}}, {"species": "TiCpCl2⁺", "spin": "singlet", "spins_relaxed": ["singlet", "triplet"], "starts_relaxed": {"by the learned potential": 26, "by DFT": 3}, "in_ωB97X-D3(BJ)": {"parts": [{"part": "Ti", "count": 1, "Hirshfeld_charge_e": 0.6}, {"part": "Cp", "count": 1, "distances_Å": {"Ti–C": [2.274, 2.275, 2.295, 2.297, 2.307]}, "Hirshfeld_charge_e": 0.48}, {"part": "Cl", "count": 2, "distances_Å": {"Ti–Cl": 2.144}, "Hirshfeld_charge_e": -0.04}], "angles_degrees": {"Cl–Ti–Cl": [116], "Cl–Ti–Cp": [122]}, "zero_point_energy_eV": 2.412, "atoms_Å": "Ti 0.000 0.000 0.000; C -0.478 1.886 -1.177; C 0.684 2.159 -0.387; C 1.711 1.293 -0.818; C 1.189 0.485 -1.878; C -0.149 0.883 -2.126; H -1.453 2.368 -1.069; H 0.749 2.874 0.434; H 2.712 1.221 -0.389; H 1.729 -0.306 -2.406; H -0.824 0.449 -2.864; Cl 0.734 -0.056 2.013; Cl -1.419 -1.524 -0.512"}}, {"species": "TiCpCl2⁻", "spin": "triplet", "⟨S²⟩_in_ωB97M-V": 2.0, "spins_relaxed": ["singlet", "triplet"], "electronic_energies_of_other_low_spins_over_this_one_eV": {"singlet": {"ωB97M-V": 0.3, "PBE0-D3(BJ)": 0.3, "r²SCAN-D4": 0.27, "B2GP-PLYP-D3(BJ)": 0.3, "note": "This is a mixture of spins (⟨S²⟩ is 0.96 in ωB97M-V), so the pure singlet's gap may differ much. It's probably about twice as large."}}, "starts_relaxed": {"by the learned potential": 44, "by DFT": 4}, "in_ωB97X-D3(BJ)": {"parts": [{"part": "Ti", "count": 1, "Hirshfeld_charge_e": 0.16, "Hirshfeld_spin": 1.72}, {"part": "Cp", "count": 1, "distances_Å": {"Ti–C": [2.346, 2.351, 2.38, 2.388, 2.402]}, "Hirshfeld_charge_e": -0.33, "Hirshfeld_spin": 0.18}, {"part": "Cl", "count": 2, "distances_Å": {"Ti–Cl": 2.385}, "Hirshfeld_charge_e": -0.41, "Hirshfeld_spin": 0.05}], "angles_degrees": {"Cl–Ti–Cl": [110], "Cl–Ti–Cp": [124, 126]}, "zero_point_energy_eV": 2.339, "atoms_Å": "Ti 0.000 0.000 0.000; C 0.587 2.228 -0.469; C 1.674 1.398 -0.864; C 1.236 0.587 -1.947; C -0.117 0.919 -2.216; C -0.522 1.929 -1.307; H 0.595 2.941 0.356; H 2.659 1.371 -0.396; H 1.825 -0.169 -2.468; H -0.761 0.422 -2.943; H -1.514 2.380 -1.251; Cl 0.679 -0.105 2.284; Cl -1.480 -1.813 -0.485"}}], "notes_on_the_results": {"doubts": ["ωB97M-V is 0.42 eV from CCSD(T) for e⁻ + TiCpCl2 → TiCl2 + Cp⁺ + 2 e⁻, so the main value is unsure.", "The doublet of TiCpCl⁻ lies too close to its quartet to be sure of its spin."]}, "run_times": ["ωB97X-D3(BJ) relaxations of a neutral species, with its vibrations, and its single points in four functionals and with spin–orbit coupling, and its ions at that structure, its Hartree–Fock orbitals and its dipole in small fields, in PySCF, 2 runs (12 to 13 atoms): 1,569 to 2,013 s each on 8 vCPUs (AMD EPYC).", "CCSD(T) in a quadruple-zeta basis, in PySCF, 6 runs (13 atoms): 1,253 to 11,409 s each on 32 vCPUs (AMD EPYC).", "search over the ions' shapes, conformers and spins, with the learned potential OrbMol-v2, 3 runs (10 to 13 atoms): 28 to 60 s each on 4 vCPUs (AMD EPYC).", "ωB97X-D3(BJ) relaxations of a cation, with its vibrations, and its single points in four functionals and with spin–orbit coupling, in PySCF, 2 runs (12 to 13 atoms): 755 to 1,876 s each on 8 vCPUs (AMD EPYC, Intel Xeon).", "ωB97X-D3(BJ) relaxations of an anion, with its vibrations, and its single points in four functionals and with spin–orbit coupling, in PySCF, 2 runs (12 to 13 atoms): 1,641 to 2,228 s each on 8 vCPUs (AMD EPYC).", "ωB97X-D3(BJ) relaxations of a neutral species, with its vibrations, and its single points in four functionals and with spin–orbit coupling, in PySCF (3 atoms): 227 s on 4 vCPUs (AMD EPYC).", "CCSD(T) in a quadruple-zeta basis, in PySCF, 4 runs (3 to 10 atoms): 145 to 487 s each on 8 vCPUs (AMD EPYC, Intel Xeon).", "ωB97X-D3(BJ) relaxations of a neutral species, with its vibrations, and its single points in four functionals and with spin–orbit coupling, and its ions at that structure, its Hartree–Fock orbitals and its dipole in small fields, in PySCF, 2 runs (1 to 10 atoms): 20 to 519 s each on 4 vCPUs (AMD EPYC).", "ωB97X-D3(BJ) relaxations of a cation, with its vibrations, and its single points in four functionals and with spin–orbit coupling, in PySCF, 2 runs (1 to 10 atoms): 14 to 537 s each on 4 vCPUs (AMD EPYC).", "ωB97X-D3(BJ) relaxations of an anion, with its vibrations, and its single points in four functionals and with spin–orbit coupling, in PySCF, 2 runs (1 to 10 atoms): 13 to 441 s each on 4 vCPUs (AMD EPYC).", "search over shapes, conformers and spins, with the learned potential OrbMol-v2 (12 atoms): 57 s on 4 vCPUs (AMD EPYC).", "CCSD(T) in a quadruple-zeta basis, in PySCF, 6 runs (12 atoms): 3,353 to 6,065 s each on 16 vCPUs (AMD EPYC).", "CCSD(T) in a quadruple-zeta basis, in PySCF, 3 runs (1 atoms): 6 to 10 s each on 4 vCPUs (AMD EPYC)."]}